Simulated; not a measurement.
{"formula": "SrCo2Ga2B", "space_group": "P4/mmm", "property": "plasma frequency and Fermi velocity", "method": {"name": "r²SCAN", "program": "The DFT code and BoltzTraP2 26.3.1", "known_error": "In our tests on 28 metals, its plasma frequencies missed the measured ones by 13% in the median and were mostly too high, most of all in the magnets Fe and FeSn, at 1.7 and 2.6 times the measured."}, "notes": ["BoltzTraP2 interpolated the bands from 4908 irreducible k-points. The sums over the Fermi surface are at 300 K, without spin–orbit coupling. The plasma frequency is Drude's, unscreened. All electrons are taken to have one mean free path λ, which isn't calculated. Correlations that make electrons heavier are left out.", "These are the figures of the magnetic order that is given, and can change much with that order.", "The remaining notes are on the crystal's structure and ground state.", "r²SCAN puts the magnetic metals Cr, Fe and Co too low in energy beside many of their compounds, so one that has been made can seem unstable, most of all where that element is among its competing phases.", "r²SCAN can give a metal moments that are too large, or that the real one lacks, and can choose the wrong order."], "structure": {"cell": {"a": 3.964, "c": 5.797}, "sites": [["Sr", "1a", 0, 0, 0], ["Co", "2e", 0, 0.5, 0.5], ["Ga", "2h", 0.5, 0.5, 0.2531], ["B", "1b", 0, 0, 0.5]], "relaxed_in": "r²SCAN", "starting_structure": "a calculated one from the Alexandria database"}, "values": {"plasma_frequency_eV": 3.03, "rms_fermi_velocity_1e5_m_per_s": 4.05, "resistivity_times_mean_free_path_1e-16_ohm_m2": 23.2, "lowest_plasma_frequency_eV": 1.47, "highest_plasma_frequency_eV": 3.56, "resistivity_times_mean_free_path_along_best_axis_1e-16_ohm_m2": 17.1, "resistivity_times_mean_free_path_along_worst_axis_1e-16_ohm_m2": 80.7}, "ground_state": {"method": "r²SCAN", "program": "dft", "energy_above_hull_meV_per_atom": 116, "magnetic_order": "antiferromagnetic"}, "notes_on_the_results": {"notes": ["The plasma frequency is 3.56 eV in the ab plane and 1.47 along c, with a root mean square of 3.03. On their own k-mesh, these sums have 0.33 states per eV and atom at the Fermi level.", "The resistivity times λ is 17.1 × 10⁻¹⁶ Ω m² in the ab plane and 80.7 along c, with a harmonic mean of 23.2."]}, "run_times": {"this_property": ["r²SCAN single point with band energies, 19 runs (12 atoms, 600 k-points, spin-polarised): from 18 s (bands at 56 k-points) to 56 s (bands at 702 k-points) on 16 vCPUs, summing to 12 min.", "BoltzTraP2, band interpolation and Boltzmann transport, 5 runs (12 atoms, 12 bands): from 6 s (56 irreducible k-points) to 25 s (1,800 irreducible k-points) on 4 vCPUs (AMD EPYC), summing to 57 s.", "BoltzTraP2, band interpolation and Boltzmann transport (12 atoms, 12 bands, 4,908 irreducible k-points): 1.9 min on 32 vCPUs (Intel Xeon).", "Together these used 4.3 vCPU-hours."]}}